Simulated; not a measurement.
{"formula": "CoNiRh4Ga2", "space_group": "P4/mmm", "property": "magnetic moments under pressure", "method": {"name": "r²SCAN, from cells of slightly less and more volume with the shape and atoms relaxed, at 0 K", "program": "dft", "known_error": "In our tests of r²SCAN on three strongly magnetic metals, the net moment's fall with pressure was within 12% of the measured one in two of them, but three times too small in YFe₂, and in 29 crystals whose d ln m/d ln V was 1 or more, another meta-GGA found no magnetic order in half, and typically differed by a factor of two in the rest."}, "notes": ["The remaining notes are on the crystal's structure and ground state.", "r²SCAN puts the magnetic metals Cr, Fe and Co too low in energy beside many of their compounds, so one that has been made can seem unstable, most of all where that element is among its competing phases.", "r²SCAN can give a metal moments that are too large, or that the real one lacks, and can choose the wrong order."], "caution": "Some of these results are doubtful; see the notes after them.", "structure": {"cell": {"a": 4.199, "c": 5.928}, "sites": [["Co", "1a", 0, 0, 0], ["Ni", "1d", 0.5, 0.5, 0.5], ["Rh", "4i", 0, 0.5, 0.2528], ["Ga", "1b", 0, 0, 0.5], ["Ga", "1c", 0.5, 0.5, 0]], "relaxed_in": "r²SCAN", "starting_structure": "a calculated one from the Open Quantum Materials Database"}, "values": {"log_moment_slope_with_log_volume": 0.31, "hydrostatic_bulk_modulus_GPa": 219}, "ground_state": {"method": "r²SCAN", "program": "dft", "energy_above_hull_meV_per_atom": 12, "magnetic_order": "ferromagnetic"}, "notes_on_the_results": {"notes": ["With 2% less and more volume (steps of 0.02 in ln V), and the shape and atoms relaxed, in the same magnetic order, the pressure changes by +4.60 and −4.17 GPa, which is a bulk modulus of 219 GPa. Each 1% of volume changes a by 0.33% and c by 0.33%.", "The integral of the spin density's size, which is 0.73 μB per atom, changes by −0.63% when squeezed and by +0.62% when stretched, so d ln m/d ln V is 0.31. The net moment changes by −0.007 and +0.006 μB per formula unit.", "Its elastic constants didn't settle whether the structure is mechanically stable, and these results are for it with its symmetry kept."]}, "run_times": {"this_property": ["r²SCAN relaxation in a fixed cell, 5 runs (8 atoms, 810 k-points, spin-polarised): from 13 s (2 steps) to 16 s (3 steps) on 16 vCPUs (AMD EPYC), summing to 72 s."]}}